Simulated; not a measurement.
{"formula": "Cs2AuF4", "space_group": "P4/mmm", "property": "Mössbauer parameters", "of": {"nucleus": "197Au"}, "method": {"name": "r²SCAN", "program": "dft", "known_error": "Those of linear gold(I) were 11 to 38% too small, and those of square-planar gold(III) up to 1.9 mm/s off, most of all where the measured one is near zero. These runs use the DFT code's usual PAW data, as the ground state did."}, "notes": ["The hyperfine field rests on the calculated magnetic order, leaves out its orbital and dipolar parts, which can be as large, and isn't given as a value. It has hardly been tested at this nucleus, and may be several times off.", "Spin–orbit coupling is left out, which can move the gradients at and beside Au. In our tests it moved some heavy elements' by next to nothing, and Bi's in Bi₂Se₃ by over half.", "The gradients are those of the magnetic state, whose order, uneven filling of the orbitals or slight distortion can give a site a gradient or an asymmetry that the structure's symmetry forbids.", "The line was fitted to shifts from −1.47 to +2.45 mm/s, so one outside that range may be further off.", "The remaining notes are on the crystal's structure and ground state.", "r²SCAN can choose the wrong magnetic order, or give one to a crystal that really has none."], "caution": "The crystal's structure or ground state is in some doubt; see the notes after the results.", "structure": {"cell": {"a": 6.752, "c": 3.904}, "sites": [["Cs", "2e", 0, 0.5, 0.5], ["Au", "1a", 0, 0, 0], ["F", "4j", 0.2191, 0.2191, 0]], "relaxed_in": "r²SCAN", "starting_structure": "a calculated one from the Alexandria database"}, "values": {"sites": {"Au": {"isomer_shift_mm_per_s": null, "quadrupole_splitting_mm_per_s": 2.46, "Vzz_1e21_V_per_m2": 23.2, "asymmetry": 0, "Vzz_axis": "along c", "contact_hyperfine_field_T": null}}}, "ground_state": {"method": "r²SCAN", "program": "dft", "energy_above_hull_meV_per_atom": 39, "magnetic_order": "antiferromagnetic"}, "notes_on_the_results": {"notes": ["The parameters are for atoms at rest. Velocities are for the γ ray of 77.3 keV. The splitting has the sign of eQVzz, for the ground level's tabulated quadrupole moment Q of +547 mb (Stone, IAEA, INDC(NDS)-0833, 2021).", "At Au the isomer shift comes out as −2.64 mm/s.", "At Au the calculation gives a contact hyperfine field of size 175.2 T.", "By Löwdin's projections in the DFT code, Au's d orbitals hold 9.23 electrons, and dxy + dx²−y² − (dxz + dyz)/2 − dz² is −0.44, with z along the axis of Vzz. These counts move charge from anions to cations, so they compare only between sites with like neighbours, and to about 0.03 electron. A positive imbalance makes Vzz more positive, but uneven p orbitals, which aren't counted, often outweigh it.", "The isomer shift is against a source in Pt, from the density at the nucleus by a straight line that is fitted to the measured shifts of 12 sites. It misses those by nearly a fifth of their range, so the shift isn't given as a value.", "The remaining notes are on the crystal's structure and ground state.", "Learned potentials relaxed some other structures of this formula and put them higher, and DFT didn't calculate them, so one may still be lower.", "Without a U, the gap in r²SCAN of a compound with moments on an open d shell can be several times too narrow."]}, "run_times": {"this_property": ["r²SCAN single point with electric field gradients (14 atoms, 5×5×5 k-mesh, spin-polarised): 36 s on 4 vCPUs (Intel Xeon).", "r²SCAN single point (14 atoms, 5×5×5 k-mesh, spin-polarised): 33 s on 4 vCPUs (Intel Xeon).", "Together these used 4.6 vCPU-minutes."]}}